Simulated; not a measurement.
{"formula": "C11H17NO4", "space_group": "Cc", "property": "spin–orbit splittings at the band edges", "method": {"name": "r²SCAN with spin–orbit coupling", "program": "dft", "known_error": "In our tests on 11 semiconductors with no atom heavier than tellurium, r²SCAN's split-off energies were typically 5% under the measured ones (in Carrier and Wei, arXiv:cond-mat/0403409), while its gaps are usually too narrow, and its spin splittings have had only one test against measurement (Sakano et al., arXiv:1205.3005)."}, "notes": ["The bands, and so the gap, were made self-consistent with spin–orbit coupling, with no atom moved.", "Coordinates of k are in the reciprocal axes of the conventional cell.", "The remaining notes are on the crystal's structure and ground state.", "In a crystal of molecules, the gap in r²SCAN+rVV10 was typically 35 to 45% narrower than by G₀W₀ in our tests."], "structure": {"cell": {"a": 5.982, "b": 17.677, "c": 10.826, "beta": 91.33}, "sites": [["C", "4a", 0, 0.0138, 0], ["C", "4a", 0.0095, 0.3009, 0.8348], ["C", "4a", 0.0471, 0.0482, 0.8711], ["C", "4a", 0.1081, 0.1803, 0.2783], ["C", "4a", 0.1249, 0.3491, 0.2528], ["C", "4a", 0.178, 0.0218, 0.5783], ["C", "4a", 0.2915, 0.4455, 0.3901], ["C", "4a", 0.2956, 0.4731, 0.9404], ["C", "4a", 0.3159, 0.2266, 0.2541], ["C", "4a", 0.3463, 0.4169, 0.5235], ["C", "4a", 0.3786, 0.2271, 0.1188], ["H", "4a", -0.0328, 0.198, 0.2202], ["H", "4a", 0.0333, 0.2413, 0.6064], ["H", "4a", 0.0225, 0.457, 0.2609], ["H", "4a", 0.0549, 0.3578, 0.8053], ["H", "4a", 0.0639, 0.1844, 0.3754], ["H", "4a", 0.101, 0.0075, 0.8025], ["H", "4a", 0.1418, 0.1009, 0.8706], ["H", "4a", 0.1542, 0.264, 0.8251], ["H", "4a", 0.1462, 0.1213, 0.2578], ["H", "4a", 0.1621, 0.4575, 1.0026], ["H", "4a", 0.2161, 0.4252, 0.5912], ["H", "4a", 0.2468, 0.252, 0.061], ["H", "4a", 0.2925, 0.1205, 0.6247], ["H", "4a", 0.3343, 0.4288, 0.8744], ["H", "4a", 0.4283, 0.362, 0.5304], ["H", "4a", 0.4043, 0.1687, 0.0894], ["H", "4a", 0.4638, 0.1969, 0.4317], ["O", "4a", 0.1586, 0.096, 0.581], ["O", "4a", 0.2861, 0.3054, 0.2986], ["O", "4a", 0.329, 0.0135, 0.1309], ["O", "4a", 0.4856, 0.1708, 0.6728], ["N", "4a", 0.1255, 0.4188, 0.3039]], "relaxed_in": "r²SCAN+rVV10", "starting_structure": "a measured one from the Crystallography Open Database"}, "values": {"r²SCAN_gap_without_the_coupling_eV": 5.17, "r²SCAN_gap_with_the_coupling_eV": 5.17, "valence_top_at": "zone-boundary point k = (0, 1, 0)", "conduction_bottom_at": "Γ", "valence_spin_splitting_meV": 0, "valence_spin_splitting_coefficient_α_eV_Å": "under 0.05", "conduction_spin_splitting_meV": 0, "conduction_spin_splitting_coefficient_α_eV_Å": "under 0.05"}, "ground_state": {"method": "r²SCAN+rVV10", "program": "dft", "energy_above_hull_meV_per_atom": 187, "magnetic_order": "none"}, "notes_on_the_results": {"notes": ["Without the coupling, neither edge is a threefold level that lies clear of the other bands, so no split-off energy is given.", "Spins at the valence edge: the band's two branches lie within 1 meV of each other. Near the zone-boundary point k = (0, 1, 0) they have no splitting that is linear in k, or one with a coefficient under 0.05 eV Å.", "Spins at the conduction edge: the band's two branches lie within 1 meV of each other. Near Γ they have no splitting that is linear in k, or one with a coefficient under 0.05 eV Å.", "The remaining notes are on the crystal's structure and ground state.", "Its volume ends 9% smaller than in the measured structure from which it began. The calculation leaves out thermal and zero-point expansion."]}, "run_times": {"this_property": ["r²SCAN single point, 2 runs (66 atoms): 8 s (24 k-points) and 18 s (81 k-points) on 16 vCPUs (AMD EPYC).", "r²SCAN single point with band energies, 2 runs (66 atoms, 24 k-points): 23 s (bands at 10 k-points) and 82 s (bands at 53 k-points) on 16 vCPUs (Intel Xeon).", "r²SCAN+SOC single point with band energies (66 atoms, 24 k-points, with a search for the band edges over many further k-points): 3.5 min on 16 vCPUs (Intel Xeon).", "Together these used 91 vCPU-minutes."]}}